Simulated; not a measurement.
{"series": "On bare monoclinic ZrO₂(-111), one Zr atom takes 3 of an anionic ligand", "what_changes": "the ligand", "about": "These values are gathered from the members' own records, and the series may have further members that aren't given here. A pair of members is compared in the methods that have both. The methods disagree on it if two put it in opposite orders, each by more than any stated margin, and it's otherwise too close to tell if one is within that margin. Signs are counted likewise. A percentage is null where the mean size is within the margin. Agreement between methods doesn't show that they're right.", "quantities": [{"quantity": "the energy to take up the last ligand from its acid, in eV", "methods_and_checks": ["A model of a step in thermal atomic layer etching. Materials and reagents are varied systematically, so this pair needn't be a known or workable etch. Each value is the energy of its equation's right side less the left, so a large positive one is a very unfavourable step. What isn't in square brackets is a gas. Each gas is the one written molecule, though some would condense or form dimers, as those of Al and Ga do strongly. Plane-wave PAW DFT, with no zero-point terms. Learned potentials proposed the structures, r²SCAN+rVV10 converged them, and any other method is a single point on those. RPBE has no dispersion term, so can put a state that dispersion binds, as it does a large adsorbed molecule, far too high. This sort missed our check against whether acetylacetone etches oxide powders continuously, a little or not at all, which tests only an order. Over 9 cases, the energy of an atom's whole removal from one flat face in r²SCAN+rVV10 put 7 of 20 like pairs (35%) in the measured order, where the mark was 75% and chance gives 50%. So these energies alone don't tell which oxides an acid etches. No other acid was tested. Split afterwards, 4 of 6 pairs of one valence were right, but only 3 of the other 14. The likely reason is that these energies lack the entropy of the gas that is used up, and so favour a metal that takes more ligands. With two or more ligands on the atom, one search alone can miss a far lower form. "], "members": [{"member": "CF₃COO", "note": "[Zr with 2 CF₃COO, 2 H] + CF₃COOH → [Zr with 3 CF₃COO, 3 H]. With 2 CF₃COO, 1 of the surface's own O has changed site. That state's energy includes this, on which the methods can differ much. With 3 CF₃COO, 1 of the surface's own O has changed site. That state's energy includes this, on which the methods can differ much. With 3 CF₃COO, a ligand is mainly bonded to a neighbouring Zr atom. By a learned potential, the surface with 3 CF₃COO on its Zr atom and 3 H on its O atoms is metastable by about 0.8 eV.", "r²SCAN+rVV10": -2.03, "HSE06-D3(BJ)": -1.85, "rev-vdW-DF2": -1.69, "RPBE": -0.48, "ωB97M-V": -2.1}, {"member": "CH₃COO", "note": "[Zr with 2 CH₃COO, 2 H] + CH₃COOH → [Zr with 3 CH₃COO, 3 H]. With 2 CH₃COO, 1 of the surface's own O has changed site. That state's energy includes this, on which the methods can differ much. With 3 CH₃COO, 1 of the surface's own O has changed site. That state's energy includes this, on which the methods can differ much. With 3 CH₃COO, a ligand is mainly bonded to a neighbouring Zr atom. By a learned potential, the surface with 2 CH₃COO on its Zr atom and 2 H on its O atoms is metastable by about 0.6 eV.", "r²SCAN+rVV10": -1.95, "HSE06-D3(BJ)": -1.93, "rev-vdW-DF2": -1.7, "RPBE": -0.6, "ωB97M-V": -2.01}, {"member": "HCOO", "note": "[Zr with 2 HCOO, 2 H] + HCOOH → [Zr with 3 HCOO, 3 H]. With 2 HCOO, 1 of the surface's own O has changed site. That state's energy includes this, on which the methods can differ much. With 3 HCOO, 1 of the surface's own O has changed site. That state's energy includes this, on which the methods can differ much. With 3 HCOO, a ligand is mainly bonded to a neighbouring Zr atom. By a learned potential, the surface with 2 HCOO on its Zr atom and 2 H on its O atoms is metastable by about 0.6 eV.", "r²SCAN+rVV10": -1.75, "HSE06-D3(BJ)": -1.67, "rev-vdW-DF2": -1.48, "RPBE": -0.58, "ωB97M-V": -1.82}, {"member": "Me₂amd", "note": "[Zr with 2 Me₂amd, 2 H] + H(Me₂amd) → [Zr with 3 Me₂amd, 3 H]. With 2 Me₂amd, 1 of the surface's own O has changed site. That state's energy includes this, on which the methods can differ much. With 3 Me₂amd, the Zr atom has moved 2.8 Å from its site, and is already partly removed. Me₂amd is N,N'-dimethylacetamidinate. By a learned potential, the surface with 3 Me₂amd on its Zr atom and 3 H on its O atoms is metastable by about 1.1 eV. Its own record lists a doubt.", "r²SCAN+rVV10": -0.12, "HSE06-D3(BJ)": 0.01, "rev-vdW-DF2": -0.08, "ωB97M-V": -0.05}, {"member": "OCH₃", "note": "[Zr with 2 OCH₃, 2 H] + CH₃OH → [Zr with 3 OCH₃, 3 H]. With 2 OCH₃, 1 of the surface's own O has changed site. That state's energy includes this, on which the methods can differ much. With 2 OCH₃, a ligand is mainly bonded to a neighbouring Zr atom. With 3 OCH₃, 2 of the surface's own O have changed site. That state's energy includes this, on which the methods can differ much. By a learned potential, the surface with 3 OCH₃ on its Zr atom and 3 H on its O atoms is metastable by about 0.4 eV.", "r²SCAN+rVV10": -1.08, "HSE06-D3(BJ)": -1.05, "rev-vdW-DF2": -0.87, "RPBE": 0.04, "ωB97M-V": -1.05}, {"member": "OiPr", "note": "[Zr with 2 OiPr, 2 H] + iPrOH → [Zr with 3 OiPr, 3 H]. With 2 OiPr, 1 of the surface's own O has changed site. That state's energy includes this, on which the methods can differ much. With 2 OiPr, a ligand is mainly bonded to a neighbouring Zr atom. With 3 OiPr, 2 of the surface's own O have changed site. That state's energy includes this, on which the methods can differ much. With 3 OiPr, a ligand is mainly bonded to a neighbouring Zr atom. OiPr is isopropoxide. By a learned potential, the surface with 3 OiPr on its Zr atom and 3 H on its O atoms is metastable by about 0.6 eV.", "HSE06-D3(BJ)": -0.85, "rev-vdW-DF2": -0.58, "ωB97M-V": -0.85}, {"member": "SCH₃", "note": "[Zr with 2 SCH₃, 2 H] + CH₃SH → [Zr with 3 SCH₃, 3 H]. With 2 SCH₃, 1 of the surface's own O has changed site. That state's energy includes this, on which the methods can differ much. With 3 SCH₃, 2 of the surface's own O have changed site. That state's energy includes this, on which the methods can differ much. By a learned potential, the surface with 3 SCH₃ on its Zr atom and 3 H on its O atoms is metastable by about 0.8 eV.", "r²SCAN+rVV10": -0.13, "HSE06-D3(BJ)": -0.3, "rev-vdW-DF2": 0.05, "RPBE": 1.1, "ωB97M-V": -0.1}, {"member": "acac", "note": "[Zr with 2 acac, 2 H] + Hacac → [Zr with 3 acac, 3 H]. With 2 acac, 1 of the surface's own O has changed site. That state's energy includes this, on which the methods can differ much. With 3 acac, 1 proton lies under the surface, and no way there was calculated. So that state's energy isn't that of binding on top. acac is acetylacetonate. By a learned potential, the surface with 3 acac on its Zr atom and 3 H on its O atoms is metastable by about 1.4 eV. Its own record lists a doubt.", "r²SCAN+rVV10": -0.67, "HSE06-D3(BJ)": -0.46, "rev-vdW-DF2": -0.44, "RPBE": 0.9, "ωB97M-V": -0.71}, {"member": "acnac", "note": "[Zr with 2 acnac, 2 H] + Hacnac → [Zr with 3 acnac, 3 H]. With 2 acnac, 1 of the surface's own O has changed site. That state's energy includes this, on which the methods can differ much. With 3 acnac, 1 proton lies under the surface, and no way there was calculated. So that state's energy isn't that of binding on top. acnac is 4-iminopent-2-en-2-olate. By a learned potential, the surface with 3 acnac on its Zr atom and 3 H on its O atoms is metastable by about 0.8 eV. Its own record lists a doubt.", "r²SCAN+rVV10": -0.58, "HSE06-D3(BJ)": -0.41, "rev-vdW-DF2": -0.41, "ωB97M-V": -0.6}, {"member": "dmae", "note": "[Zr with 2 dmae, 2 H] + Hdmae → [Zr with 3 dmae, 3 H]. With 2 dmae, 1 of the surface's own O has changed site. That state's energy includes this, on which the methods can differ much. With 3 dmae, 2 of the surface's own O have changed site. That state's energy includes this, on which the methods can differ much. dmae is 2-dimethylaminoethoxide. By a learned potential, the surface with 3 dmae on its Zr atom and 3 H on its O atoms is metastable by about 0.5 eV. Its own record lists a doubt.", "r²SCAN+rVV10": -1.08, "HSE06-D3(BJ)": -0.96, "rev-vdW-DF2": -0.78, "RPBE": 0.94, "ωB97M-V": -1.22}, {"member": "tfac", "note": "[Zr with 2 tfac, 2 H] + Htfac → [Zr with 3 tfac, 3 H]. With 2 tfac, 1 of the surface's own O has changed site. That state's energy includes this, on which the methods can differ much. With 3 tfac, 1 proton lies under the surface, and no way there was calculated. So that state's energy isn't that of binding on top. tfac is trifluoroacetylacetonate. By a learned potential, the surface with 3 tfac on its Zr atom and 3 H on its O atoms is metastable by about 2.1 eV. Its own record lists a doubt.", "r²SCAN+rVV10": -0.65, "HSE06-D3(BJ)": -0.38, "rev-vdW-DF2": -0.37, "RPBE": 1.06, "ωB97M-V": -0.67}]}]}